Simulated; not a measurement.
{"step": "H2* + I* → HI* + H*", "face": "Mo(111)", "about": "Part of a network of reactions for the thermal atomic layer deposition of Mo on itself. The slab was cut from the crystal at rev-vdW-DF2's lattice (a = 3.149 Å), and is 9.7 Å thick, with its lowest 50% of atoms held. In rev-vdW-DF2 its surface energy is 8% above that of the lowest face that was tried, (110). In rev-vdW-DF2's tests of this slab with Cl, CO and an adatom, a finer k-mesh than the energies' moved an energy of adsorption by up to 0.03 eV (1.5%), a wider cell (where the site was the same) by 0.010 eV (0.6%), and more held layers by 0.06 eV (3.7%), where the percentages are of those energies' mean size.", "method": "Plane-wave PAW DFT in our DFT code. rev-vdW-DF2 made the structures and vibrations, from starts that learned potentials proposed, and r²SCAN+rVV10, optB88-vdW and RPBE are single points on those structures. optB88-vdW is close kin to rev-vdW-DF2, so their agreement shows little, and RPBE has no dispersion, so it binds large fragments too weakly. A star marks what is adsorbed. Each fragment is alone in its cell on a clean face, where a film that grows is crowded and rough. Energies are electronic, with no zero-point energy unless they say so. The slab is Mo84, with its lowest 42 atoms held, in a cell of 1.20 nm² by 25 Å, with a dipole correction. Its k-mesh is 2×2 shifted for structures and 3×3 shifted for energies, which are extrapolated from a Gaussian smearing of 0.2 eV. Each energy had a search for lower electronic states. rev-vdW-DF2's also tested for a magnet, and the other methods have spin only where it found one. Reactants and products are each at their lowest found, and apart, from runs that aren't among those timed here. For a metal complex that any cycle doses, a whole silane, H2, O2, O3 and N2O, that is only among the forms in which it lands from the gas.", "search": "The learned potential PET-MAD began 36 scans and 80 guesses with the bonds half made, and refined the lowest.", "known_errors": ["Against 9 binding energies of H, O and small molecules on Ru, Rh and Ir, derived from measurements, the mean absolute error was 0.33 eV (29% of the mean size) in rev-vdW-DF2, 0.49 (43%) in r²SCAN+rVV10, 0.33 (29%) in optB88-vdW and 0.29 (25%) in RPBE. In rev-vdW-DF2, all of them were too strong. RPBE's error is mostly that of NH₃ and two alkanes, which it binds too weakly or not at all. In rev-vdW-DF2, 7 differences between them of over 0.2 eV (0.61 on average) were 25% off, and 100% had the right sign. So rev-vdW-DF2 missed our pass mark (0.2 eV and 25%, with differences under 50% off and 85% right in sign). Trends between faces are barely tested. No measured case had a halogen, a precursor or a large ligand, or was on Mo or a compound.", "A random 162 steps were searched again on PET-MAD alone, about three times as hard and from another seed. In rev-vdW-DF2 its top was over 0.1 eV lower (about 14% of a typical barrier) in 24, and that much higher in 11. Only 10 of the lower ones were converged saddles that lead to the products, and those were at most 0.5 eV lower.", "As a test of the program alone, VASP made r²SCAN+rVV10 single points on the same structures for 1099 steps of smaller fragments without spin. Its barriers differed from our DFT code's by a mean 0.004 eV (0.6% of their mean size), and by at most 0.03."], "outcome": "Its barrier is unknown, which doesn't show that the step is slow. The search with the potential found no path from these reactants to these products.", "reaction_energy_eV": {"rev-vdW-DF2": 1.52, "r²SCAN+rVV10": 1.62, "optB88-vdW": 1.57, "RPBE": 1.55, "range": "0.10 eV, 6% of their mean size (0.10 eV without RPBE)", "signs": "agree"}, "run_times": ["a search for a fragment's poses with the learned potential PET-MAD (86 atoms): 162 s on 16 vCPUs (AMD EPYC).", "a search for a step's saddles with the learned potential PET-MAD (87 atoms): 1,933 s on 16 vCPUs (Intel Xeon)."]}